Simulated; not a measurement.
{"formula": "CsMnF4·2H2O", "space_group": "C2/c", "property": "lattice thermal conductivity", "of": {"temperature_K": 300}, "method": {"name": "the phonons' Boltzmann equation with three-phonon, four-phonon and isotope scattering but none by spins, and wave-like tunnelling between branches, on forces from r²SCAN+U", "program": "The DFT code, phono3py 4.13 and FourPhonon 1.3, with our own scripts for the force constants", "known_error": "In our tests near 300 K, some in PBEsol, crystals that were too anharmonic for this method or had imaginary modes came out at 0.3 to 4 times the measured value."}, "notes": ["The forces are those of the ferromagnetic state that was calculated, at 0 K. Heat that the spins carry is left out, and so is their scattering of phonons. That scattering would lower the lattice's part, above all where the spins are disordered. In our test at 300 K, MnF₂, MnO and MnTe, and NiO and Fe₂O₃ with a U, came out at 0.7 to 1.4 times their measured conductivities, but Cr₂O₃ at 3.4 times.", "An element's sites are numbered in the order in which the structure lists them.", "Wavevectors q are in the reciprocal axes of the conventional cell.", "The remaining notes are on the crystal's structure and ground state.", "A measured crystal that otherwise matches it is reported with a distortion to a lower symmetry, which the calculated one lacks.", "In our tests on five chlorides and bromides, the gap in r²SCAN with a U was up to 1.5 eV too narrow. We have tested no fluoride, whose gap may be several eV too narrow.", "r²SCAN+U can choose the wrong magnetic order, or give one to a crystal that really has none."], "caution": "Some of these results are doubtful; see the notes after them.", "structure": {"cell": {"a": 11.971, "b": 6.576, "c": 9.31, "beta": 122.56}, "sites": [["Cs", "4e", 0, 0.2205, 0.25], ["Mn", "4c", 0.25, 0.25, 0], ["O", "8f", 0.1269, 0.3563, 0.7311], ["H", "8f", 0.0465, 0.2831, 0.6474], ["H", "8f", 0.1698, 0.405, 0.6728], ["F", "8f", 0.0968, 0.1675, 0.9885], ["F", "8f", 0.2326, 0.4899, 0.5644]], "relaxed_in": "r²SCAN+U (U = 1.7 eV on Mn)", "starting_structure": "a measured one from the Crystallography Open Database"}, "values": {"conductivity_W_per_m_K": null}, "ground_state": {"method": "r²SCAN+U", "program": "dft", "energy_above_hull_meV_per_atom": 0, "magnetic_order": "ferromagnetic", "kind_of_order_is_decided_in_this_method": false}, "notes_on_the_results": {"notes": ["The conductivity isn't settled, since the calculation gives its phonons a mean width of 13.1% of their frequencies, which is too wide for the method, whose limit is 8%. That width may be the method's error, since the crystal has stiff bonds, with phonons up to 3505 cm⁻¹, and where such bonds swing, as in a molecular ion, this method can overstate four-phonon scattering. Without four-phonon scattering, whose calculated rates are unsure once they are so high, the mean width would be 5.9%. The fitted force constants give no imaginary phonon.", "The solution itself came to 1.01 W/(m K), as a mean over directions. That and the figures below may be far off, and count as no values. In our tests, crystals that were too anharmonic mostly came out at 0.4 to 0.9 times their measured conductivities, but CuI at 4 times. The force constants were fitted to the forces in 70 randomly displaced supercells, with Born charges found by perturbation theory with PBEsol+U, on the crystal as relaxed in that, with a U of 3.9 eV on Mn.", "By direction, the solution came to 1.32 W/(m K) along a, 0.79 along b and 0.97 along c, and its principal values are 0.79, 0.90 and 1.34. The lowest lies along b.", "The heat capacity is 2.10 MJ/(m³ K). In displacements as large as classical thermal motion's, the cubic forces are 22% of the harmonic ones. The strongest bonds set that figure, which says little of a loosely held atom. Over all the modes, most of which carry little heat, the phonons' widths are on average 13.1% of their frequencies, and would be 5.9% without four-phonon scattering. Four-phonon collisions make 25% of the scattering of those that carry the heat.", "Half of the heat is carried by phonons below 36 cm⁻¹, and nine tenths below 287, in a spectrum that reaches 3505 and whose widest gap runs from 1665 to 3394. Half is carried by free paths of over 2.7 nm, in modes that hold 2.2% of the heat capacity. Half is carried by phonons that are faster than 1.5 km/s, and half by those that live longer than 2.2 ps. These medians follow whichever modes still carry the heat, so more scattering can raise them.", "By frequency, in steps of 50 cm⁻¹ from zero, the shares of the heat are 60, 11, 5, 2, 9, 7 and 4%, with 3% above 350. By branch, counted from the lowest at each wavevector, the first 6 carry 21, 19, 17, 3, 2 and 1%, and the other 66 together 37%.", "These are the 8 modes with the largest shares of the heat on this mesh of 210 wavevectors, each with its number of equivalent wavevectors, its frequency, speed and lifetime, and their joint share: branch 3 at q = (0, 0, 1/5), ×2, 26 cm⁻¹, 2.8 km/s, 8.9 ps, 3.9%; branch 3 at q = (0, 1/7, 0), ×2, 21 cm⁻¹, 2.9 km/s, 8.5 ps, 3.1%; branch 2 at q = (1/3, 0, −1/5), ×2, 18 cm⁻¹, 1.9 km/s, 10 ps, 2.4%; branch 1 at q = (0, 1/7, 1/5), ×4, 16 cm⁻¹, 1.6 km/s, 10 ps, 2.3%; branch 3 at q = (1/3, 0, −1/5), ×2, 32 cm⁻¹, 2.9 km/s, 3.5 ps, 1.9%; branch 1 at q = (1/3, 1/7, −1/5), ×4, 20 cm⁻¹, 1.6 km/s, 7.3 ps, 1.8%; branch 2 at q = (0, 1/7, 1/5), ×4, 22 cm⁻¹, 1.9 km/s, 5.1 ps, 1.8%; branch 3 at q = (1/3, 1/7, −1/5), ×4, 35 cm⁻¹, 2.2 km/s, 3.2 ps, 1.6%. The modes nearest Γ also stand for the longer waves that the mesh misses, so their shares, and those of the lowest frequencies, depend on the mesh. The four-phonon rates are sampled at random, so the lifetime and share of a mode that is scattered mostly that way can be far off.", "It would be 17% higher without four-phonon scattering, the same with one isotope of each element, and the same by relaxation times, which treat every collision as resisting the flow. Tunnelling between modes gives 58% of it, or 0.58 W/(m K), which is left out of the shares of the heat above. Our own correction for the longest sound waves, which phono3py's mesh samples poorly, gives 6% of the conductivity. In grains of 100 nm, whose walls scatter every phonon, it is 0.98 W/(m K), or 97% as much. That includes 0.58 W/(m K) of tunnelling, which was calculated again with the walls' scattering added to the modes' widths. Of the heat in those grains, tunnelling aside, half is carried below 38 cm⁻¹ and nine tenths below 289, and the lowest three branches carry 54%. With tunnelling, the conductivity within such a grain is 1.30 W/(m K) along a, 0.76 along b and 0.94 along c. Tunnelling isn't calculated again for the mean values without four-phonon scattering and with one isotope of each element, but is held at 0.58 W/(m K).", "By the fitted force constants, the lowest optical mode at Γ is 43 cm⁻¹, moving the atoms mostly along a, with 81% of its kinetic energy on Cs and 14% on F; and the lowest mode of the waves that double the cell, at the zone-boundary point q = (1, 0, 0), is 29 cm⁻¹, moving the atoms mostly along b, with 47% of its kinetic energy on Cs, 24% on F (14% on F2 and 10% on F1), 17% on Mn and 10% on O. Under 40 cm⁻¹ the fit can be off by tens of cm⁻¹, and can hide a weak instability. A mode can be low because its atoms are heavy, so these shares needn't show which atom is held most loosely.", "At 300 K its phonons are strongly damped. Heat then also shifts their frequencies, which is left out, and can change the value by a third or more. The widths and the four-phonon share may be too high, and the conductivity too low, since the crystal has stiff bonds, with phonons up to 3505 cm⁻¹, and where such bonds swing, as in a molecular ion, this method can overstate four-phonon scattering. Hydrogen's zero-point motion is large, and its effect on the force constants is left out. In our test, r²SCAN gave LiH 1.5 times its measured conductivity, and NaH 3 times a pressed pellet's.", "A separate calculation of its harmonic spectrum, by frozen waves, found no imaginary mode at its own wavevectors.", "The remaining notes are on the crystal's structure and ground state.", "The crystal's relaxation began in space group C2 with 24 atoms in the primitive cell, and ended within 0.03 Å of the higher symmetry of space group C2/c.", "The magnetic order is undecided, since the lowest states are too close to rank with confidence.", "The gap depends on the order: in r²SCAN+U and on the same k-points, another state, with opposed spins and no net moment, has a gap that is 0.08 eV wider."]}, "run_times": {"this_property": ["Drawing of randomly displaced supercells: 2 s on 4 vCPUs (AMD EPYC).", "r²SCAN+U single point, 74 runs (spin-polarised): from 10 s (96 atoms, 2 k-points) to 46 s (120 atoms, 2×2×2 k-mesh) on 16 vCPUs (AMD EPYC), summing to 29 min.", "PBEsol+U single point, 4 runs (24 atoms, spin-polarised): from 10 s (18 k-points, light settings) to 18 s (36 k-points) on 4 vCPUs (AMD EPYC), summing to 56 s.", "PBEsol+U single point (24 atoms, 144 k-points, spin-polarised): 14 s on 16 vCPUs (AMD EPYC).", "PBEsol+U search for the lowest filling of the orbitals, 2 runs (24 atoms, 12 k-points, spin-polarised, light settings): 11 to 20 s each on 4 vCPUs (AMD EPYC).", "PBEsol+U relaxation (24 atoms, 36 k-points, spin-polarised, 6 steps): 15 s on 16 vCPUs (AMD EPYC).", "PBEsol+U single point with band energies, 2 runs (24 atoms, 144 k-points, spin-polarised): 18 s (bands at 28 k-points) and 25 s (bands at 78 k-points) on 16 vCPUs (AMD EPYC).", "PBEsol+U DFPT permittivity and Born charges with their ground state (24 atoms, 48 k-points, further k-points of its own for the field's response, spin-polarised): 32 s on 16 vCPUs (AMD EPYC).", "phono3py and FourPhonon, phonon Boltzmann transport with three-phonon scattering and randomly sampled four-phonon processes, after a fit of force constants to given forces (24 atoms, 210 three-phonon q-points): 6.4 min on 16 vCPUs (AMD EPYC).", "Together these used 9.9 vCPU-hours."]}}